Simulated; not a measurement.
{"formula": "MgPaSbO6", "space_group": "P-31c", "property": "electric field gradients and quadrupole couplings", "method": {"name": "r²SCAN", "program": "dft", "known_error": "In our tests on 74 crystals, 83 quadrupole couplings of various elements lay typically 10% from the measured ones, and within 25% four times in five, though small ones can be far off."}, "notes": ["The gradients are for atoms at rest. Vzz is the tensor's principal value of largest size. A coupling is the size of eQVzz/h, for the isotope's tabulated quadrupole moment Q (Stone, IAEA, INDC(NDS)-0833, 2021). The gradients are calculated with harder PAW data than usual, which can change the gradients at elements other than Pa by about a tenth.", "Spin–orbit coupling is left out, which can move the gradients at and beside Pa and Sb. In our tests it moved some heavy elements' by next to nothing, and Bi's in Bi₂Se₃ by over half.", "The remaining notes are on the crystal's structure and ground state.", "Few compounds of Pa have been made, so a missing competing phase is likelier than usual.", "Where empty 5f levels set the gap, that in r²SCAN can be far narrower than a hybrid functional's, and we haven't tested it against measurement.", "With spin–orbit coupling a gap in r²SCAN is usually too narrow, so it needn't be nearer the real one than the gap without."], "structure": {"cell": {"a": 5.189, "c": 9.574}, "sites": [["Mg", "2c", "1/3", "2/3", 0.25], ["Pa", "2b", 0, 0, 0], ["Sb", "2d", "2/3", "1/3", 0.25], ["O", "12i", 0.0142, 0.351, 0.6343]], "relaxed_in": "r²SCAN", "starting_structure": "a calculated one from the Alexandria database"}, "values": {"sites": {"Mg": {"Vzz_1e21_V_per_m2": 0.43, "asymmetry": 0.0, "isotope": "25Mg", "quadrupole_coupling_size_MHz": 2.05, "highest_NQR_line_MHz": 0.616}, "Pa": {"Vzz_1e21_V_per_m2": -18.5, "asymmetry": 0.0, "Vzz_axis": "along c"}, "Sb": {"Vzz_1e21_V_per_m2": 2.22, "asymmetry": 0.0, "isotope": "121Sb", "quadrupole_coupling_size_MHz": 29.2, "highest_NQR_line_MHz": 8.76}, "O": {"Vzz_1e21_V_per_m2": 7.85, "asymmetry": 0.45, "isotope": "17O", "quadrupole_coupling_size_MHz": 4.86, "highest_NQR_line_MHz": 1.41}}}, "ground_state": {"method": "r²SCAN", "program": "dft", "energy_above_hull_meV_per_atom": 17, "magnetic_order": "none"}, "run_times": {"this_property": ["r²SCAN single point with electric field gradients (18 atoms, 196 k-points, 800 eV cutoff): 52 s on 4 vCPUs (Intel Xeon)."]}}